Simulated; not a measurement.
{"formula": "SrCu2F8", "space_group": "I422", "property": "band gap under pressure", "method": {"name": "r²SCAN, from cells of slightly less and more volume with the shape and atoms relaxed, at 0 K", "program": "dft", "known_error": "In our tests of r²SCAN on nine mostly stiff crystals without moments, the gap's dE/d ln V was on average 1.0 eV from the measured one and its dE/dP 7 meV per GPa, though a soft crystal's error per GPa can be many times that."}, "notes": ["The remaining notes are on the crystal's structure and ground state.", "In our tests on oxides and fluorides of Cu or Ag that is beyond divalent, the gap in r²SCAN was typically 45 to 65% narrower than HSE06's, which may itself be too wide."], "caution": "Some of these results are doubtful; see the notes after them.", "structure": {"cell": {"a": 5.426, "c": 10.891}, "sites": [["Sr", "2a", 0, 0, 0], ["Cu", "4d", 0, 0.5, 0.25], ["F", "16k", 0.1596, 0.3334, 0.8626]], "relaxed_in": "r²SCAN", "starting_structure": "a calculated one, made by putting other elements into a structure from the Materials Project or the Crystallography Open Database and relaxing it with the learned potential PET-OMat"}, "values": {"gap_slope_with_pressure_meV_per_GPa": -2.3, "gap_slope_with_log_volume_eV": 0.07, "least_direct_gap_slope_with_log_volume_eV": -0.09, "hydrostatic_bulk_modulus_GPa": 31.4}, "ground_state": {"method": "r²SCAN", "program": "dft", "energy_above_hull_meV_per_atom": 61, "band_gap_eV": 1.87, "magnetic_order": "none"}, "notes_on_the_results": {"notes": ["With 2% less and more volume (steps of 0.02 in ln V), and the shape and atoms relaxed, the pressure changes by +0.67 and −0.59 GPa, which is a bulk modulus of 31.4 GPa. Each 1% of volume changes a by 0.44% and c by 0.13%.", "The r²SCAN gap changes by −2 meV when squeezed and by +1 meV when stretched, so dE/d ln V is 0.07 eV and dE/dP is −2.3 meV per GPa.", "The least direct gap changes by +2 meV when squeezed and by −2 meV when stretched, so its dE/d ln V is −0.09 eV and its dE/dP is 2.9 meV per GPa.", "A small strain leads to a lower energy, so the structure may be unstable, and these results are for it with its symmetry kept.", "A slope of under 1 eV in the volume is within the method's error, so even its sign is unsure.", "The remaining notes are on the crystal's structure and ground state.", "Another structure of this formula, one from Alexandria in space group C2, lies 7 meV per atom below the crystal."]}, "run_times": {"this_property": ["r²SCAN relaxation in a fixed cell, 5 runs (11 atoms, 245 k-points): from 7 s (1 step) to 19 s (4 steps) on 16 vCPUs (AMD EPYC), summing to 58 s.", "r²SCAN single point with band energies, 3 runs (11 atoms, 75 k-points, bands at 43 k-points): 16 to 18 s each on 4 vCPUs (AMD EPYC), summing to 52 s.", "Together these used 19 vCPU-minutes."]}}